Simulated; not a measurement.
{"formula": "Al2TeS4", "space_group": "I4/m", "property": "spin–orbit splittings at the band edges", "method": {"name": "r²SCAN with spin–orbit coupling", "program": "dft", "known_error": "In our tests on 11 semiconductors with no atom heavier than tellurium, r²SCAN's split-off energies were typically 5% under the measured ones (in Carrier and Wei, arXiv:cond-mat/0403409), while its gaps are usually too narrow, and its spin splittings have had only one test against measurement (Sakano et al., arXiv:1205.3005)."}, "notes": ["The bands, and so the gap, were made self-consistent with spin–orbit coupling, with no atom moved.", "The crystal has an inversion, which with time reversal keeps every level twofold, so no band's spins are split.", "Coordinates of k are in the reciprocal axes of the conventional cell.", "The remaining notes are on the crystal's structure and ground state.", "The gap in r²SCAN is typically 20 to 30% too narrow, by our tests."], "values": {"r²SCAN_gap_without_the_coupling_eV": 2.0, "r²SCAN_gap_with_the_coupling_eV": 1.93, "valence_top_at": "near k = (0, 0, 0.5)", "conduction_bottom_at": "zone-boundary point k = (1, 0, 0)", "valence_spin_splitting_meV": 0, "valence_spin_splitting_coefficient_α_eV_Å": 0, "conduction_spin_splitting_meV": 0, "conduction_spin_splitting_coefficient_α_eV_Å": 0}, "structure": {"cell": {"a": 7.426, "c": 6.078}, "sites": [["Al", "4d", 0, 0.5, 0.25], ["Te", "2a", 0, 0, 0], ["S", "8h", 0.152, 0.3308, 0]], "relaxed_in": "r²SCAN", "starting_structure": "a calculated one from the Alexandria database"}, "ground_state": {"method": "r²SCAN", "program": "dft", "energy_above_hull_meV_per_atom": 21, "magnetic_order": "none"}, "notes_on_the_results": {"notes": ["Without the coupling, neither edge is a threefold level that lies clear of the other bands, so no split-off energy is given."]}, "run_times": {"this_property": ["r²SCAN+SOC single point with band energies (7 atoms, 63 k-points, with a search for the band edges over many further k-points): 11 s on 16 vCPUs (AMD EPYC)."]}}